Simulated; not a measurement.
{"material": "amorphous Zr₆₀B₂₆Ta₁₄", "nominal_atomic_percent": {"B": 26.0, "Ta": 14.0, "Zr": 60.0}, "how_its_cells_were_made": "The learned potential PET-MAD-S 1.6 cooled 6 melts of about 100 atoms (starting temperature 4300 to 4500 K) at 120 K/ps, with its pressure corrected to DFT's, to 45% of their starting temperature, and then to 300 K in a few ps. VASP, in r²SCAN at one k-point, without spin, then relaxed each glass's atoms and volume at 0 K. So fast a quench leaves more disorder than a real glass has, and the composition may really crystallise or unmix.", "cell": "Number 5 of 6. One cell's values scatter about the glass's.", "atoms_in_the_cell": {"B": 26, "Ta": 14, "Zr": 60}, "structure": {"method": "A learned potential's quench, relaxed in r²SCAN by VASP.", "cubic_cell_side_angstrom": 12.197, "positions_angstrom": {"B": [[4.44, 7.46, 7.38], [10.33, 5.14, 10.16], [11.74, 9.57, 3.57], [6.39, 3.95, 2.06], [3.05, 9.54, 9.49], [6.35, 7.97, 10.63], [11.27, 1.08, 8.65], [2.82, 1.33, 11.48], [5.74, 3.42, 0.62], [9.96, 9.98, 11.2], [10.37, 10.55, 3.26], [9.03, 1.22, 12.0], [11.69, 10.13, 11.02], [5.69, 11.16, 10.61], [11.66, 4.79, 2.27], [6.58, 9.7, 10.99], [3.9, 5.05, 10.7], [2.12, 11.7, 4.65], [2.14, 7.06, 2.92], [8.9, 2.36, 5.29], [10.38, 3.69, 1.9], [8.1, 7.71, 7.43], [5.45, 4.39, 7.9], [4.84, 1.38, 4.72], [2.95, 4.56, 5.56], [7.58, 0.86, 0.57]], "Ta": [[8.14, 6.32, 5.75], [6.41, 6.49, 8.41], [1.6, 3.01, 6.79], [10.68, 10.32, 5.54], [10.76, 0.06, 10.71], [10.98, 1.75, 0.7], [9.75, 0.29, 4.61], [0.55, 6.6, 1.11], [11.32, 4.43, 11.98], [9.37, 5.7, 8.24], [3.51, 11.72, 10.07], [4.55, 2.95, 6.39], [12.12, 4.82, 8.82], [7.57, 10.49, 3.66]], "Zr": [[0.39, 5.44, 6.18], [3.45, 9.82, 7.06], [8.02, 8.73, 0.48], [8.17, 10.03, 6.66], [5.02, 8.36, 2.82], [10.69, 3.04, 7.04], [10.59, 7.77, 6.79], [10.82, 10.14, 8.65], [6.23, 11.1, 1.05], [1.01, 9.73, 5.64], [3.97, 7.32, 9.9], [4.4, 4.71, 3.05], [5.65, 1.6, 2.36], [5.63, 9.55, 8.81], [0.14, 0.47, 6.26], [1.59, 4.83, 3.47], [1.09, 11.23, 8.94], [3.47, 3.49, 0.23], [1.01, 11.8, 12.17], [9.29, 8.39, 3.61], [11.04, 7.51, 10.63], [9.37, 11.45, 1.29], [8.43, 8.66, 9.56], [3.31, 0.05, 1.39], [0.64, 2.18, 10.29], [9.55, 2.78, 9.92], [6.93, 0.62, 5.49], [1.58, 5.54, 10.79], [5.76, 5.91, 0.18], [5.37, 5.66, 5.73], [9.76, 4.65, 4.19], [6.76, 3.43, 4.41], [3.3, 6.78, 0.92], [3.22, 0.5, 6.81], [7.63, 3.5, 7.28], [8.16, 3.46, 0.52], [3.2, 5.25, 7.97], [1.54, 8.86, 11.29], [4.51, 11.16, 4.16], [9.84, 6.25, 1.4], [2.57, 1.9, 4.12], [4.39, 9.43, 11.9], [8.03, 11.63, 10.64], [1.1, 2.67, 1.44], [7.19, 6.19, 2.89], [8.25, 5.97, 10.94], [5.88, 0.62, 8.49], [9.15, 0.49, 7.71], [8.69, 1.86, 2.75], [0.18, 11.96, 3.08], [5.48, 1.3, 11.51], [6.03, 3.96, 10.18], [6.07, 8.47, 5.65], [2.88, 7.24, 5.25], [12.01, 7.16, 3.83], [11.35, 9.28, 1.15], [11.64, 2.65, 3.99], [1.97, 9.39, 2.54], [1.33, 7.8, 8.28], [3.55, 2.5, 9.32]]}}, "density": {"method": "The volume that VASP's r²SCAN gave after the learned potential's quench.", "known_error": "Against 31 measured amorphous metals it was 3% high on average, and its root-mean-square error in a change was 9%.", "g_per_cm3": 7.59}, "resistivity": {"method": "Calculated by the Kubo–Greenwood formula, in r²SCAN without spin, by our plane-wave PAW DFT code, at 500 eV on a shifted 3×3×3 mesh. The formula's delta function is broadened to a half-width of 0.1 eV at 1/e of its height. The conductivity is averaged over the axes. The structure is VASP's relaxed one, with no thermal motion, so the temperature enters only by the Fermi function. Spin–orbit coupling, localisation beyond the cell, and a real sample's impurities, voids and surfaces are left out.", "known_error": "It narrowly missed our bar on 93 measured amorphous metals with under 40% of Mn, Fe and Co. It was about 10% low on average, and the root-mean-square error of the logarithm was 26% (32% among films), against 53% for one constant. By a split made afterwards, the 71 that are based on transition metals give 21% against 28%, with 83% of clearly different pairs in the right order, where our bar is 85%. All ten that measure over 300 µΩ cm came out at 0.4 to 0.7 of that. Only one of the 93 held nitrogen, and none was a boride or phosphide of an early transition metal.", "at_300_k_microohm_cm": 173.0, "at_other_broadenings_microohm_cm": {"0.05 eV": 191.0, "0.2 eV": 171.0, "0.4 eV": 165.0}, "notes_on_the_results": {"cautions": ["Among the checked alloys that were calculated at 100 to 200 µΩ cm, one constant did as well as this method (22%), so a small difference from another such alloy may not be real."]}}, "density_of_states": {"method": "Our sums over the same levels, in r²SCAN without spin, by our plane-wave PAW DFT code, each broadened by exp(−x²/s²) with s = 0.15 eV, and counting both spins.", "known_error": "It wasn't checked against measurements. A measured Sommerfeld coefficient is larger than the bare one, by the electrons' coupling to vibrations and spins.", "at_the_fermi_level_per_ev_and_atom": 0.77}, "run_times": ["r²SCAN ground state and Kubo–Greenwood sums in our DFT code (100 atoms): 218 s on 16 vCPUs (AMD EPYC)."]}